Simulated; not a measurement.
{"formula": "Mg5(CO3)4(OH)2·4H2O", "space_group": "P2_1/c", "property": "refractive index and optical absorption", "method": {"name": "r²SCAN+rVV10 by independent particles, moved to HSE06's gap, without excitons, local fields, phonons or spin–orbit coupling", "program": "dft", "known_error": "In our tests on 54 crystals with direct gaps over 1.2 eV, it missed the refractive index measured below the gap by 3% on average, while Abbe numbers were about a quarter too high, and absorption near the edge was often only half the measured."}, "notes": ["The onsets share the error of HSE06's gap. In our tests on 19 crystals other than halides to which it gave over 6 eV, HSE06 missed the measured gap, mostly an edge of absorption, by 0.65 eV on average, and was usually too narrow.", "The remaining notes are on the crystal's structure and ground state.", "The gap in r²SCAN+rVV10 is typically 20 to 30% too narrow, by our tests."], "structure": {"cell": {"a": 9.973, "b": 8.947, "c": 8.282, "beta": 114.03}, "sites": [["Mg", "2a", 0, 0, 0], ["Mg", "4e", 0.3442, 0.062, 0.9919], ["Mg", "4e", 0.3453, 0.0683, 0.3621], ["H", "4e", 0.1352, 0.5888, 0.8779], ["H", "4e", 0.1518, 0.6435, 0.3141], ["H", "4e", 0.2321, 0.6289, 0.6263], ["H", "4e", 0.2406, 0.582, 0.0846], ["H", "4e", 0.3087, 0.7067, 0.366], ["C", "4e", 0.0817, 0.2248, 0.7642], ["C", "4e", 0.474, 0.171, 0.7359], ["O", "4e", 0.0054, 0.1815, 0.1477], ["O", "4e", 0.0188, 0.1102, 0.7937], ["O", "4e", 0.2222, 0.2416, 0.8528], ["O", "4e", 0.2244, 0.5216, 0.6211], ["O", "4e", 0.2382, 0.5725, 0.9663], ["O", "4e", 0.2473, 0.6217, 0.3076], ["O", "4e", 0.4322, 0.193, 0.2172], ["O", "4e", 0.4913, 0.099, 0.8777], ["O", "4e", 0.5016, 0.1074, 0.6134]], "relaxed_in": "r²SCAN+rVV10", "starting_structure": "a measured one from the Crystallography Open Database"}, "values": {"refractive_index_at_long_wavelengths": 1.54, "electronic_permittivity": 2.36, "refractive_index_at_589_nm": 1.55, "refractive_index_at_589_nm_by_polarisation": {"at 21° from a": 1.53, "at 45° from c": 1.55, "along b": 1.56}, "birefringence_at_long_wavelengths": 0.031, "birefringence_at_589_nm": 0.033, "abbe_number": 75, "onset_of_direct_absorption_at_1_per_μm_eV": 7.5, "onset_above_band_gap_eV": 0.96, "onset_of_direct_absorption_at_10_per_μm_eV": 8.32, "direct_absorption_at_589_nm_per_μm": 0, "efficiency_of_an_ideal_solar_cell_0.5_μm_thick_by_direct_absorption_percent": 0.0}, "measured": ["Measured: refractive index 1.527 (hydromagnesite, single crystal, at 589 nm)."], "ground_state": {"method": "r²SCAN+rVV10", "program": "dft", "energy_above_hull_meV_per_atom": 11, "magnetic_order": "none"}, "notes_on_the_results": {"notes": ["Every transition is moved up by 1.40 eV, which makes the least direct gap 6.56 eV, as in HSE06. That is also its band gap, to within 0.02 eV.", "The transition across r²SCAN+rVV10's least direct gap, at Γ, is forbidden or nearly so: its Kane energy 2|p|²/m is under 0.01 eV. The first transition at that point whose mean Kane energy is 1 eV or more lies 1.86 eV higher.", "Direct absorption that is under 1 per μm, but can still matter in a thick piece, begins at the least direct gap of 6.56 eV.", "Some polarisation reaches 1 per μm at 7.42 eV, and at 7.59 eV all of them do, a spread of 0.17 eV. The first polarisation lies along c and the last along b, 90° apart.", "Up to 14 eV, the mean ε₂, smoothed by 0.1 eV, has a peak of 3.2 at 9.6 eV."]}, "run_times": {"this_property": ["HSE06 single point with band energies (74 atoms, 12 k-points, bands at 6 k-points): 45 s on 32 vCPUs (Intel Xeon).", "r²SCAN+rVV10 single point with independent-particle optics (74 atoms, 30 k-points, 354 bands, k·p interpolation between the k-points): 37 s on 16 vCPUs (AMD EPYC).", "r²SCAN+rVV10 single point with independent-particle optics (74 atoms, 30 k-points, 1 k-point for the optics, 116 empty bands): 27 s on 16 vCPUs (AMD EPYC).", "Together these used 41 vCPU-minutes."]}}